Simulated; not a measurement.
{"formula": "TiNb14Ir", "space_group": "Cmmm", "property": "relaxed structure and formation energy", "method": {"name": "r²SCAN", "program": "dft", "known_error": "On alloys and other crystals with few anions or none in our tests, it missed measured formation enthalpies by 0.05 eV per atom and volumes by 1.5% on average. Its competing phases and elements may have used any of our builds. Put on one zero, their energies agreed within 0.13 meV per atom in nine of ten, but about one magnetic run in fifty ended in another state."}, "notes": ["A learned potential took the relaxation's first steps, and DFT finished it. No distortion of lower symmetry was looked for, except any that an order of spins or orbitals brings, so the crystal may be unstable against one.", "The values with spin–orbit coupling rest on a further run, with no atom moved and the spins started along c. All the others leave it out.", "The hull is built from a list of measured and predicted phases of these elements, in the same method. Most of those were relaxed by a learned potential and then loosely by DFT, which in a few left the potential's cell as it was.", "In our tests the cohesive energies of 22 transition metals missed by 0.4 eV per atom on average, and a compound carries its elements' errors in proportion.", "The states at the Fermi level are averaged over about 0.1 eV.", "A label such as Nb1 counts that element's sites, in the structure's order.", "The formation energy is relative to ω-Ti (lower in r²SCAN than its usual form), bcc Nb and fcc Ir.", "Our list of phases has no other structure of this formula, so none was compared."], "caution": "Some of these results are doubtful; see the notes after them.", "values": {"formation_energy_eV_per_atom": -0.109, "energy_above_hull_meV_per_atom": 30, "cohesive_energy_eV_per_atom": 6.48, "band_gap_eV": 0.0, "states_at_fermi_level_per_eV_per_atom": 1.16, "unenhanced_sommerfeld_coefficient_mJ_per_K2_per_mol_of_atoms": 2.74, "density_g_per_cm3": 9.07, "volume_Å3_per_atom": 17.62, "magnetic_order": "ferromagnetic", "kind_of_order_is_decided_in_this_method": false, "net_moment_μB_per_formula_unit": 1.34, "formation_energy_with_spin_orbit_eV_per_atom": -0.111, "band_gap_with_spin_orbit_eV": 0.0, "states_at_fermi_level_with_spin_orbit_per_eV_per_atom": 1.16, "dimensions_of_bonding": 3, "is_polar": false, "nearest_neighbours_Å": {"Nb–Ir": 2.79, "Nb–Nb": 2.8, "Ti–Nb": 2.81}, "neighbours": {"Ti": "12 Nb (4 at 2.81, 4 at 2.84 and 4 at 3.22 Å) and 2 Ir at 3.29 Å", "Nb1, Nb2 and Nb4": "14 Nb (8 at 2.84 to 2.88 and 6 at 3.29 to 3.33 Å)", "Nb3": "10 Nb (4 at 2.80, 4 at 3.24 and 2 at 3.29 Å), 2 Ti at 2.84 Å and 2 Ir at 2.84 Å", "Nb5": "12 Nb (8 at 2.80 to 2.87 and 4 at 3.29 to 3.33 Å), 1 Ti at 3.22 Å and 1 Ir at 3.26 Å", "Nb6": "1 Ir at 2.79 Å, 1 Ti at 2.81 Å and 12 Nb (6 at 2.83 to 2.88 and 6 at 3.24 to 3.32 Å)", "Ir": "12 Nb (4 at 2.79, 4 at 2.84 and 4 at 3.26 Å) and 2 Ti at 3.29 Å"}, "lowest_mixture_of_other_formulas": [{"formula": "Nb", "share_of_atoms": 0.5}, {"formula": "Nb15Ir", "space_group": "Pm-3m", "share_of_atoms": 0.333, "formation_energy_eV_per_atom": -0.126, "structure_is_from": "our own calculations"}, {"formula": "Ti3Nb3Ir2", "space_group": "R32", "share_of_atoms": 0.167, "formation_energy_eV_per_atom": -0.582, "structure_is_from": "OQMD"}], "energy_above_that_mixture_meV_per_atom": 30}, "structure": {"cell": {"a": 6.574, "b": 9.277, "c": 9.246}, "sites": [["Ti", "2a", 0, 0, 0], ["Nb", "2c", 0.5, 0, 0.5], ["Nb", "2d", 0, 0, 0.5], ["Nb", "4e", 0.25, 0.25, 0], ["Nb", "4f", 0.25, 0.25, 0.5], ["Nb", "8n", 0, 0.2472, 0.2451], ["Nb", "8o", 0.2523, 0, 0.2454], ["Ir", "2b", 0.5, 0, 0]], "relaxed_in": "r²SCAN", "before_relaxation": {"source": "a calculated one from the Alexandria database", "space_group": "Cmmm", "cell": {"a": 6.595, "b": 9.313, "c": 9.283}, "sites": [["Ti", "2a", 0, 0, 0], ["Nb", "2c", 0.5, 0, 0.5], ["Nb", "2d", 0, 0, 0.5], ["Nb", "4e", 0.25, 0.25, 0], ["Nb", "4f", 0.25, 0.25, 0.5], ["Nb", "8n", 0, 0.2475, 0.2453], ["Nb", "8o", 0.2518, 0, 0.2453], ["Ir", "2b", 0.5, 0, 0]]}}, "notes_on_the_results": {"notes": ["The magnetic order is undecided, since the lowest states are too close to rank with confidence. DFT often gives a metal weak moments that the real one lacks, so this one's may not be real."]}, "run_times": {"relaxation_and_ground_state": ["The learned potential PET-MAD, first guess at the structure, which DFT may not use (16 atoms): 15 s on 4 vCPUs (AMD EPYC).", "r²SCAN single point, 2 runs (16 atoms): 16 s (108 k-points, light settings) and 68 s (32 k-points, spin-polarised) on 4 vCPUs (Intel Xeon).", "r²SCAN single point, 11 runs (spin-polarised): from 8 s (16 atoms, 108 k-points, light settings) to 3.6 min (32 atoms, 400 k-points) on 16 vCPUs, summing to 11 min.", "r²SCAN relaxation, 2 runs (spin-polarised, 6 steps): 22 s (16 atoms, 144 k-points) and 7.5 min (32 atoms, 400 k-points) on 16 vCPUs.", "r²SCAN single point (32 atoms, 72 k-points, spin-polarised, light settings): 2.7 min on 16 vCPUs (Intel Xeon).", "r²SCAN single point with band energies (16 atoms, 800 k-points, bands at 140 k-points, spin-polarised): 1.7 min on 16 vCPUs (Intel Xeon).", "r²SCAN single point with density of states (16 atoms, 108 k-points, 864-point k-mesh for the density of states, spin-polarised): 37 s on 16 vCPUs (Intel Xeon).", "r²SCAN+SOC single point with density of states (16 atoms, 108 k-points, 864-point k-mesh for the density of states): 4.2 min on 16 vCPUs (Intel Xeon).", "Together these used 7.5 vCPU-hours."]}}